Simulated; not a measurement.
{"formula": "KCu2Cl4", "space_group": "Fddd", "property": "orbital make-up of the electronic states", "method": {"name": "r²SCAN+U+rVV10 (U = 3 eV on Cu), with Löwdin's projections of the states", "program": "our DFT code", "known_error": "In our tests on eleven compounds of Cr to Ni, VASP's U, which acts on other orbitals than our DFT code's, gave the d states 1 to 9 points more of the valence edge, in one made the lowest empty state another band's, and moved the d states' centre up by up to 0.4 eV and the anion's p down by up to 0.6 in the five where those were compared, while another choice of orbitals often changes a share by 10 to 60% of itself."}, "notes": ["Our DFT code projects the states on free atoms' orbitals, made orthogonal by Löwdin's method, and our own script averages over energy, so counts and shares are approximate.", "A shell's centre is the mean energy of the middle 80% of its filled states, over all its element's atoms, and its marks are the means around their 10% and 90% points. Its count includes its share of the bonds, so a formally empty shell has one too.", "Energies are from the Fermi level, and states are counted down to −12 eV, or −17 for K 3p and Cl 3p. A shell may have gaps between its marks, so its centre is a mean and needn't be a level. Weight in a distant band can pull a mark far out, and the centre too.", "The U lowers the filled states of the shell that it acts on and raises the empty ones, so these figures depend on its size.", "Densities of states are of both spins, and are converged to about 5%, except beside narrow peaks and in dips. Those at the Fermi level are averaged over about 0.1 eV, so beside a steep edge they take in its tail.", "The empty d shell of K isn't projected on, though those of Ca, Sr and Ba are. So the other atoms' figures take in part of that weight, and can read up to about a fifth higher than they would beside one of those three.", "The rest of the states lies in shells that aren't named, such as most elements' outer s, or in no orbital, as between the atoms. Most metals' empty p shells aren't projected on, so their neighbours' counts and shares take in part of that weight.", "The remaining notes are on the crystal's structure and ground state.", "r²SCAN+U+rVV10 can choose the wrong magnetic order, or give one to a crystal that really has none."], "caution": "The crystal's structure or ground state is in some doubt; see the notes after the results.", "structure": {"origin_choice": 2, "cell": {"a": 8.094, "b": 10.684, "c": 15.358}, "sites": [["K", "8a", 0.125, 0.125, 0.125], ["Cu", "16d", 0.5, 0.5, 0.5], ["Cl", "32h", 0.0314, 0.2861, 0.9732]], "relaxed_in": "r²SCAN+U+rVV10 (U = 3 eV on Cu)", "starting_structure": "a calculated one from the Alexandria database"}, "values": {"filled_shells": {"K 3p": {"electrons_per_atom": 6.0, "centre_eV": -13.05, "lower_mark_eV": -13.1, "upper_mark_eV": -13.0}, "Cu 3d": {"electrons_per_atom": 9.6, "centre_eV": -3.21, "lower_mark_eV": -4.9, "upper_mark_eV": -1.8}, "Cl 3p": {"electrons_per_atom": 5.6, "centre_eV": -3.63, "lower_mark_eV": -5.4, "upper_mark_eV": -1.8}}, "states_at_the_fermi_level_per_eV_per_atom": 0.75, "mean_states_per_eV_per_atom_in_ranges_from_the_fermi_level": {"−1.5 to 0 eV": 0.27, "−0.3 to 0 eV": 0.46, "0 to 0.3 eV": 0.47, "0 to 1.5 eV": 0.094}, "shares_at_the_fermi_level_percent": {"Cu 3d": 57, "Cl 3p": 41, "the rest": 3}, "states_at_the_fermi_level_per_eV_per_atom_of_its_element": {"Cu 3d": 1.5, "Cl 3p": 0.53}}, "ground_state": {"method": "r²SCAN+U+rVV10", "program": "our DFT code", "energy_above_hull_meV_per_atom": 76, "magnetic_order": "ferromagnetic", "kind_of_order_is_decided_in_this_method": false}, "notes_on_the_results": {"notes": ["Within 1.5 eV of the Fermi level the density of states, per eV and atom and averaged over about 0.1 eV, is highest (0.79) at +0.05 eV. It stays above half of that from −0.18 to +0.18 eV. Within 1.5 eV of the Fermi level it is lowest (0.000) at the upper end of that range.", "The remaining notes are on the crystal's structure and ground state.", "The magnetic order is undecided, since the lowest states are too close to rank with confidence.", "The electrons with a U may settle in several states, and this is the lowest that a search found in this cell.", "The crystal comes out as a metal with its U, which suits insulators: a U favours moments, and an order of charges or orbitals that would open a gap can be missed."]}, "run_times": {"this_property": ["Our DFT code, r²SCAN+U+rVV10 single point with density of states (14 atoms, 6×6×6 k-mesh, 11×11×11 k-mesh for the density of states, spin-polarised): 2.5 min on 16 vCPUs (Intel Xeon)."]}}